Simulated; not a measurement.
{"formula": "Y7RhS5", "space_group": "Cmcm", "property": "relaxed structure and formation energy", "method": {"name": "r²SCAN", "program": "dft", "known_error": "On compounds other than oxides and halides in our tests, it missed measured formation enthalpies by 0.06 eV per atom and volumes by 1.6% on average. Its competing phases and elements may have used any of our builds. Put on one zero, their energies agreed within 0.13 meV per atom in nine of ten, but about one magnetic run in fifty ended in another state."}, "notes": ["A learned potential took the relaxation's first steps, and DFT finished it. No distortion of lower symmetry was looked for, except any that an order of spins or orbitals brings, so the crystal may be unstable against one.", "The hull is built from a list of measured and predicted phases of these elements, in the same method. Most of those were relaxed by a learned potential and then loosely by DFT, which in a few left the potential's cell as it was.", "In our tests the cohesive energies of 22 transition metals missed by 0.4 eV per atom on average, and a compound carries its elements' errors in proportion.", "The states at the Fermi level are averaged over about 0.1 eV.", "A label such as Y1 counts that element's sites, in the structure's order.", "The formation energy is relative to hcp Y (ferromagnetic in r²SCAN, unlike the real metal; the moments lower that metal by about 40 meV per Y atom), fcc Rh and orthorhombic S₈.", "Our list of phases has no other structure of this formula, so none was compared."], "structure": {"cell": {"a": 3.847, "b": 12.871, "c": 23.601}, "sites": [["Y", "4c", 0, 0.4611, 0.25], ["Y", "8f", 0, 0.0901, 0.6107], ["Y", "8f", 0, 0.195, 0.1789], ["Y", "8f", 0, 0.3613, 0.5361], ["Rh", "4c", 0, 0.8056, 0.25], ["S", "4a", 0, 0, 0], ["S", "8f", 0, 0.2758, 0.0709], ["S", "8f", 0, 0.449, 0.6409]], "relaxed_in": "r²SCAN", "before_relaxation": {"source": "a calculated one from the Alexandria database", "space_group": "Cmcm", "cell": {"a": 3.854, "b": 12.914, "c": 23.636}, "sites": [["Y", "4c", 0, 0.462, 0.25], ["Y", "8f", 0, 0.0896, 0.6103], ["Y", "8f", 0, 0.1952, 0.1782], ["Y", "8f", 0, 0.3611, 0.5364], ["Rh", "4c", 0, 0.8047, 0.25], ["S", "4a", 0, 0, 0], ["S", "8f", 0, 0.276, 0.0708], ["S", "8f", 0, 0.4488, 0.6415]]}}, "values": {"formation_energy_eV_per_atom": -1.9, "energy_above_hull_meV_per_atom": 3, "cohesive_energy_eV_per_atom": 5.67, "band_gap_eV": 0.0, "states_at_fermi_level_per_eV_per_atom": 0.44, "unenhanced_sommerfeld_coefficient_mJ_per_K2_per_mol_of_atoms": 1.04, "density_g_per_cm3": 5.03, "volume_Å3_per_atom": 22.47, "magnetic_order": "none", "dimensions_of_bonding": 3, "is_polar": false, "nearest_neighbours_Å": {"Y–S": 2.72, "Y–Rh": 2.78}, "neighbours": {"Y1": "2 Rh at 2.78 Å and 2 S at 2.82 Å", "Y2": "5 S (2 at 2.74, 2 at 2.75 and 1 at 2.86 Å) and 1 Rh at 3.55 Å [YS₅ square pyramid]", "Y3": "3 S (1 at 2.75 and 2 at 2.82 Å), 2 Rh at 2.92 Å and 1 Y at 3.36 Å", "Y4": "6 S (1 at 2.72, 2 at 2.74 and 3 at 2.76 Å) [YS₆ octahedron]", "Rh": "8 Y (2 at 2.78, 4 at 2.92 and 2 at 3.55 Å)", "S1 and S3": "6 Y at 2.72 to 2.86 Å", "S2": "6 Y (2 at 2.74, 3 at 2.75 and 1 at 2.76 Å)"}, "shortest_distances_of_other_pairs_Å": {"Rh–Rh": 3.85}, "lowest_mixture_of_other_formulas": [{"formula": "Y6RhS4", "space_group": "Cmcm", "share_of_atoms": 0.846, "formation_energy_eV_per_atom": -1.837, "structure_is_by_analogy": true}, {"formula": "YS", "space_group": "Fm-3m", "share_of_atoms": 0.154, "formation_energy_eV_per_atom": -2.264, "structure_is_from": "the Materials Project"}], "energy_above_that_mixture_meV_per_atom": 3}, "notes_on_the_results": {"notes": ["Through its 2 to 6 S, each Y shares edges with 0 to 12 Y, and corners with 6 to 10 Y (Y–S–Y 85 to 180°). That count leaves out Rh.", "The relaxed crystal is itself among the listed phases, one from Alexandria.", "No lower state came from starting with parallel spins."]}, "run_times": {"relaxation_and_ground_state": ["The learned potential PET-MAD, first guess at the structure, which DFT may not use (26 atoms): 10 s on 4 vCPUs (Intel Xeon).", "r²SCAN single point, 2 runs (26 atoms): 27 s (54 k-points, light settings) and 98 s (20 k-points, spin-polarised) on 4 vCPUs (AMD EPYC).", "r²SCAN single point, 3 runs (26 atoms): from 25 s (216 k-points) to 30 s (54 k-points, spin-polarised, light settings) on 16 vCPUs (AMD EPYC), summing to 84 s.", "r²SCAN relaxation (26 atoms, 80 k-points, 5 steps): 33 s on 16 vCPUs (AMD EPYC).", "r²SCAN single point with band energies (26 atoms, 80 k-points, bands at 90 k-points): 36 s on 16 vCPUs (AMD EPYC).", "Together these used 50 vCPU-minutes."]}}